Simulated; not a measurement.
{"formula": "Ba2BiFeS5", "space_group": "Pnma", "property": "sound speeds, the Debye temperature, and rough estimates of the thermal conductivity", "method": {"name": "Christoffel's equation for sound, starting from the crystal as relaxed in LDA", "program": "dft", "run_in": "LDA", "by_quantity": ["Debye temperature, longitudinal speed of sound, transverse speed of sound: LDA, from the elastic constants"], "in_general": "The elastic constants, from strained cells in the ground state's own method, give the speeds and the Debye temperature. Cahill's model gives the conductivity of a glass, and Slack's formula a rough one for the crystal, with no scattering calculated and the anharmonicity guessed from Poisson's ratio. In our test on 51 measured crystals, with r²SCAN's elastic constants, Slack's was typically off by a factor of 2.6, either way. The ground state's own program gives the stresses. Our own scripts fit the elastic constants to them, and apply the published formulas."}, "structure": {"cell": {"a": 11.762, "b": 8.829, "c": 8.311}, "sites": [["Ba", "8d", 0.1784, 0.0141, 0.1089], ["Bi", "4c", 0.4913, 0.25, 0.941], ["Fe", "4c", 0.4056, 0.25, 0.3325], ["S", "4c", 0.0049, 0.25, 0.9478], ["S", "4c", 0.2229, 0.25, 0.3858], ["S", "4c", 0.2809, 0.25, 0.8619], ["S", "8d", 0.0526, 0.5501, 0.6853]], "relaxed_in": "LDA", "starting_structure": "a measured one from the Crystallography Open Database"}, "values": {"longitudinal_sound_speed_of_a_polycrystal_in_km/s": 3.7, "shear_sound_speed_of_a_polycrystal_in_km/s": 2.08, "Debye_mean_of_the_sound_speeds_in_km/s": 2.28, "highest_sound_speed_in_any_direction_in_km/s": 4.38, "lowest_sound_speed_in_any_direction_in_km/s": 1.49, "acoustic_impedance_of_a_polycrystal_in_MRayl": 19.9, "Debye_temperature_from_the_elastic_constants_in_K": 235, "least_lattice_thermal_conductivity_at_300_K_by_Cahill's_model_in_W/(m_K)": 0.5, "lattice_thermal_conductivity_at_300_K_by_Slack's_formula_in_W/(m_K)": 1.1}, "notes_on_the_results": {"notes": ["Sound, from the elastic constants by the DFT code's LDA: in a polycrystal 3.70 km/s lengthwise and 2.08 in shear, from a bulk modulus of 42.7 GPa, a shear modulus of 23.3 GPa and a density of 5.39 g/cm³. Its acoustic impedance is 19.9 MRayl.", "The three waves' speeds in km/s are 3.81, 2.09 and 1.93 along a; 4.19, 2.74 and 2.09 along b; 3.07, 2.74 and 1.93 along c. Over all directions they range from 1.49 to 4.38.", "Debye temperature: 235 K, from a mean speed of 2.28 km/s, which is over the single crystal's directions and weights the slowest waves most.", "Cahill's model gives 0.50 W/(m K) at 300 K for the conductivity that its lattice would have as a glass, which is roughly the least that it could have.", "Slack's formula gives 1.1 W/(m K) at 300 K, for 36 atoms in the primitive cell and a Grüneisen parameter of 1.60, which is only guessed from Poisson's ratio, 0.27. No scattering of phonons was calculated."]}, "run_times": {"this_calculation": ["LDA relaxation in a fixed cell for the elastic constants, 8 runs (72 atoms, 45 k-points, spin-polarised): from 9.9 min to 2.9 h (both of those: 7 steps) on 16 vCPUs, summing to 7.6 h.", "LDA relaxation in a fixed cell for the elastic constants (72 atoms, 45 k-points, spin-polarised, 7 steps): 6.8 min on 32 vCPUs (AMD EPYC).", "LDA single point for the elastic constants (72 atoms, 45 k-points, spin-polarised): 3.5 min on 16 vCPUs (AMD EPYC).", "Together these used 127 vCPU-hours."]}}